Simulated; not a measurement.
{"film": "amorphous In–Ga–Sn oxide (In:Ga:Sn = 4:1:1)", "defect": "an oxygen vacancy", "series": "Oxygen vacancies in amorphous In–Ga–Sn oxide (In:Ga:Sn = 4:1:1), from site to site", "method": "Plane-wave PAW DFT in our DFT code, at the one k-point (¼, ¼, ¼) and at the film's own fixed lattice. r²SCAN found the structures, with the middle of a smooth cutoff at 330 eV in the searches and then at 540 eV. HSE06, DD-PBE0 and HISS are single points at those structures, at 510 eV. DD-PBE0 has 1/ε∞ = 0.254 of exact exchange, by the film's calculated ε∞, and HISS is a double range-separated hybrid. An even number of electrons was relaxed without spin, and then tested for a lower magnetic state in r²SCAN, but in the hybrids only at saddles with a narrow gap. \"HSE06, relaxed\" is no single point, but has each structure converged again in HSE06. At each charge DFT relaxed starting structures about the site, and for a full shell that stayed there a learned potential proposed more. The lowest form at the site was taken, which needn't be the lowest in the cell. Where hops were searched, it then settled, step by step, into any lower minimum that it reaches with its electrons kept, either over less than 0.2 eV or, if that minimum is no hop away, by a way no higher than its lowest hop. Values are for the settled form unless they say otherwise. A vacancy lies at that O site of the perfect film which is left over when all O are matched to those by the least movement, so it can move while trapped electrons stay on some of the same metals. An ionised one often settles at another site, and its main level then includes that move. Annealing, which wasn't done, would let an ionised one find lower sites and the glass close up further about it, and so raise its levels. Where no other start held two electrons, some moved metals or an O by 1 to 3 Å to make room for them, and how fast such a form arises is unknown. A formation energy has the Fermi level at the conduction edge, counts O from ½O₂ and H from ½H₂ at rest, and has Kumagai and Oba's correction for a charge's images. A level (q/q′) is the Fermi level at which those charges tie. Levels are counted from the same method's conduction edge in the perfect cell, with its atoms at rest, so a negative one is in the gap and a positive one in the band. That edge is at Γ, from a 2×2×2 mesh. Electrons that spread over more than a quarter of the atoms are the band's, and give no value. Atoms' shares and charges, lengths and harmonic wavenumbers are r²SCAN's. A free energy adds the ideal gas and three modes for each atom that comes or goes, and no other change in the film's vibrations or edges. To see whether the glass itself had relaxed, each full shell's form was undone, with any missing O put back in the best of up to 25 holes. A form one hop away wasn't, and may include such a gain. It's the end of one of the lowest few hops, and others may end lower. A metal counts as bonded to O and to H within 2.65 and 2.45 Å for In, 2.35 and 2.2 Å for Ga and 2.6 and 2.35 Å for Sn. A bond to O is broken or made if it passes that by 0.15 Å on both sides. Coordinates are in Å from the O, the vacant site, the H or the middle of two H.", "film's_making": "The film is modelled by 6 cubic and periodic cells of 155 atoms, with no surface and no hydrogen of their own. They're fully oxidised (In at +3, Ga at +3, Sn at +4), so no cation dopes them, and they have no carriers. A learned potential cooled each from a melt, at 30 K/ps from 1,900 to 700 K, at no pressure. Its cations began mixed at random, and cells so small can't show whether they would separate. r²SCAN relaxed the cells to zero pressure, though a cube keeps a shear stress, mostly of 1 to 2 GPa, and aged them: it put a vacancy (neutral, and +2) or a proton at each O, or a hydride beside each metal atom, relaxed, undid that and relaxed again, and kept forms that were over 0.04 eV lower with no O–O or metal–metal bond. A wider search can still find lower ones. A sputtered or ALD film isn't made so, and its structure may differ.", "known_errors": "A random sample of defects was repeated, across some tens of amorphous oxides of In or Sn with various other cations. At the same structures, 34 r²SCAN levels differed in VASP by 0.03 eV, and 70 formation energies by 0.05 (root mean squares; 2 and 4% of the gap). From each method's conduction edge, 136 levels lay on average 0.53 eV higher in r²SCAN than in the RPA with G₀W₀'s edge, and 0.38 higher in HSE06 (20 and 14% of G₀W₀'s gap). DD-PBE0's and HISS's differed from the RPA's by 2 and 4% of it (root mean squares), though their gaps are 19 and 23% wider. None of those was a one-electron level, or that of a hydroxyl's own search. The following tests are of the same methods in amorphous In–Ga–Zn oxides, and not in this film. At 34 sites r²SCAN's search was repeated with twice the effort and another seed. Of their 60 forms, 49 kept their energy within 0.05 eV. Seven came out lower, by up to 0.4 eV (about 30% of r²SCAN's gap), and four higher, by up to 0.75. Forms in five compositions were relaxed again in cells eight times as large, in r²SCAN at the lower cutoff and with no new search. Some bare vacancies then gave their electrons to the band, and fell by 0.4 to 1.5 eV (30% of r²SCAN's gap or more), so the small cell can hold forms that a film wouldn't. They were all three neutral ones whose filled level lay within 0.3 eV of the conduction edge, three of 13 from there to 0.7, and seven of nine at +1 within 0.6, but none of 13 deeper forms. With electrons kept at the defect, 39 levels moved by 0.05 eV (root mean square; 4% of that gap), and 81 formation energies by 0.06, but 20 others, in which more than five atoms move over 0.5 Å, by 0.18 (15%). Where the ionised vacancy barely stays at its site, how far it settles depends on the search. ", "lab_check": "Nothing that this method gives for defects in this film has been checked against measurements. Against six measured amorphous oxides with Sn or Mg, HSE06's gaps were on average 31% too narrow, and HISS's and DD-PBE0's 12 and 15% off (root mean squares). What follows is of the same method in oxides of In, Ga and Zn alone. We found no measured thermodynamic level or formation energy of this defect in an amorphous film, so those and their trends with composition are unchecked. In crystalline ZnO, each method makes the vacancy deep, with no stable +1 charge, as is observed. Its filled level's depth there was 32% (1.0 eV) less than its absorption peak's energy in HSE06, which misses our bar of 0.8 eV, and 9 to 11% less in DD-PBE0 and HISS. With no bar set, 53 neutral vacancies' filled levels in amorphous InGaZnO₄ were compared with the mean optical depths of states in two sorts of transistor, which were put down to vacancies only by comparison with DFT. On average HSE06's were 17 and 31% too shallow, DD-PBE0's 36 and 13% too deep, and HISS's within 15%. HSE06's gap of amorphous InGaZnO₄ is 21% under measured ones, and DD-PBE0's and HISS's are 8 to 9% over.", "cell": {"atoms": "In40 Ga10 Sn10 O95", "side_Å": 12.58, "film's_density_g/cm³": 6.61}, "site": "cell 1, site 86 (In2Sn), an O that was chosen at random, apart from its cell's others, but its defect then led to a lower form of the cell, in which it needn't be a typical one", "that_O_in_the_perfect_film": {"its_metals_(and_how_many_O_each_has)": "Sn at 1.94 Å (4 O), In at 2.15 Å (4 O), In at 2.15 Å (6 O)", "Bader_charge_e": -1.27, "electron's_potential_energy_over_the_mean_at_O_eV": -0.49, "atoms_within_3.5_Å_xyz": "O 0.00 0.00 0.00; Sn -1.71 0.28 -0.87; In 0.37 0.44 2.07; In 1.69 0.35 -1.28; O 2.11 1.98 -0.07; O 2.69 -1.10 -0.17; O 0.47 -2.72 0.92; O -1.58 0.14 2.58; Ga 1.61 -2.56 -0.50; O -1.73 -1.10 -2.28; O 0.42 0.64 -3.05; O -1.53 1.94 -1.96; O 1.34 -1.89 -2.26; O 1.68 -1.03 2.67; O -1.79 2.67 1.12; O -3.34 0.79 0.00"}, "cell's_gap_eV": {"r²SCAN": 1.29, "HSE06": 2.29, "DD-PBE0": 3.02, "HISS": 3.26, "HSE06, relaxed": 2.37}, "calculated_static_permittivity_in_the_correction": 15.8, "charges": [{"charge": "+2", "starting_structures": "31, of which 9 went to another place or bonding", "film's_change": {"furthest_move": "Sn by 1.55 Å", "move_over_0.5_Å": "1 Sn, 1 Ga, 2 In and 2 O", "bonds_broken": "2 In–O and 1 Ga–O", "bonds_made": "4 In–O, 1 Ga–O and 2 Sn–O"}, "atoms_within_3.5_Å_xyz": "In 1.89 0.35 -1.31; O 0.34 -2.47 0.86; O 2.00 1.96 -0.09; O 2.65 -1.10 -0.12; In 0.30 0.63 2.87; O 0.58 0.48 -2.86; O -1.61 -1.21 -2.19; O -1.59 0.09 2.53; Ga 1.56 -2.57 -0.50; O 1.63 -0.94 2.70; O 1.44 -1.98 -2.27; O -1.49 1.98 -2.29; Sn -2.75 0.38 -2.06; In -1.58 -3.08 0.46; O -3.26 1.21 -0.34", "formation_energy_eV": {"r²SCAN": 2.78, "HSE06": 2.77, "DD-PBE0": 3.42, "HISS": 3.78, "HSE06, relaxed": 2.88}, "of_which_the_images'_correction_in_r²SCAN_eV": 0.28, "a_lower_form_one_hop_away": {"hop": "the vacancy moves", "barrier_in_r²SCAN_eV": 1.07, "formation_energy_eV": {"r²SCAN": 1.89, "HSE06": 2.11, "DD-PBE0": 2.77, "HISS": 3.31, "HSE06, relaxed": 2.2}, "notes": ["This site's list of hops leaves it out, as its search keeps only one for each place and each highest saddle.", "As an exception, this one was undone too, in r²SCAN at the lower cutoff, which showed no gain of the film's own of over 0.05 eV."]}}, {"charge": "+1", "starting_structures": "6, of which 2 gave electrons to the conduction band", "trapped_electrons": {"of_the_highest_filled_level": "Sn with 3 O has 30% (and gains 0.61 e)"}, "film's_change": {"furthest_move": "In by 0.79 Å", "move_over_0.5_Å": "1 In", "bonds_made": "1 In–O"}, "trapped_electrons'_Kohn–Sham_level_eV": {"r²SCAN": -1.26, "HSE06": -1.97, "DD-PBE0": -2.68, "HISS": -2.77, "HSE06, relaxed": -2.04}, "formation_energy_eV": {"r²SCAN": 3.39, "HSE06": 3.52, "DD-PBE0": 3.86, "HISS": 4.42, "HSE06, relaxed": 3.55}, "of_which_the_images'_correction_in_r²SCAN_eV": 0.1}, {"charge": "0", "starting_structures": "30, of which 4 gave electrons to the conduction band", "trapped_electrons": {"of_the_highest_filled_level": "Sn with 3 O has 27% (and gains 0.95 e)"}, "has_settled_at_another_O_site": {"its_metals_(and_how_many_O_each_has)": "Sn at 1.91 Å (4 O), In at 2.07 Å (6 O), In at 2.18 Å (6 O)", "Bader_charge_e": -1.27, "electron's_potential_energy_over_the_mean_at_O_eV": -0.27}, "from_the_chosen_site_Å": 3.43, "film's_change": {"furthest_move": "O by 3.27 Å", "move_over_0.5_Å": "1 O", "bonds_broken": "2 In–O", "bonds_made": "2 In–O"}, "atoms_within_3.5_Å_xyz": "Sn 1.28 -0.54 -0.76; In -1.83 -0.18 -0.46; O -1.71 0.59 1.40; In 0.21 0.71 2.30; O 1.43 1.84 1.06; O 0.33 -2.63 1.03; O 1.76 1.08 -1.96; O -1.82 -1.23 -2.25; In 1.30 2.81 -0.90; O 1.77 -0.67 2.64; O 3.17 -0.75 -0.06; O -2.48 -2.05 0.76; O -2.58 1.44 -1.60; O 1.62 -1.87 -2.30", "trapped_electrons'_Kohn–Sham_level_eV": {"r²SCAN": -0.87, "HSE06": -1.5, "DD-PBE0": -2.2, "HISS": -2.15, "HSE06, relaxed": -1.56}, "formation_energy_eV": {"r²SCAN": 2.15, "HSE06": 1.95, "DD-PBE0": 1.96, "HISS": 2.35, "HSE06, relaxed": 1.96}, "formation_energy_at_the_chosen_site,_before_it_settles_eV": {"r²SCAN": 2.46, "HSE06": 2.5, "DD-PBE0": 2.52, "HISS": 3.07, "HSE06, relaxed": 2.52}}], "level_(+2/0)_from_the_conduction_edge_eV": {"r²SCAN": -0.31, "HSE06": -0.41, "DD-PBE0": -0.73, "HISS": -0.72, "HSE06, relaxed": -0.46}, "that_level_with_the_lower_forms_one_hop_away_eV": {"r²SCAN": 0.13, "HSE06": -0.08, "DD-PBE0": -0.4, "HISS": -0.48, "HSE06, relaxed": -0.12}, "stable_charge_at_the_conduction_edge,_before_any_hop": {"r²SCAN": "0", "HSE06": "0", "DD-PBE0": "0", "HISS": "0", "HSE06, relaxed": "0"}, "those_methods_agree_on_it": true, "levels_with_every_charge_at_the_chosen_site_eV": {"(+2/0)": {"r²SCAN": -0.16, "HSE06": -0.13, "DD-PBE0": -0.45, "HISS": -0.36, "HSE06, relaxed": -0.18}, "(+2/+1)": {"r²SCAN": 0.61, "HSE06": 0.75, "DD-PBE0": 0.44, "HISS": 0.64, "HSE06, relaxed": 0.67}, "(+1/0)": {"r²SCAN": -0.93, "HSE06": -1.02, "DD-PBE0": -1.34, "HISS": -1.36, "HSE06, relaxed": -1.03}}, "correlation_energy_U_there,_the_second_electron's_level_less_the_first's_eV": {"r²SCAN": -1.55, "HSE06": -1.76, "DD-PBE0": -1.79, "HISS": -2.0, "HSE06, relaxed": -1.69}, "notes": ["Adding this defect and undoing it lowered the cell by 0.41 eV in r²SCAN, so the search began again from the lower cell, in which the chosen O may have moved, and all values are counted from that.", "In r²SCAN, the other charge is the stable one after that hop."], "note_on_the_runs": "A run of rough relaxations has up to four, with the time of all and the steps of the longest.", "run_times": ["rough r²SCAN relaxations of a search, in our DFT code, 127 runs (154 to 155 atoms): 75 to 3,376 s each on 4 vCPUs (AMD EPYC, AMD EPYC 9755, Intel Xeon).", "relaxations with a learned potential, and not DFT, 6 runs (154 atoms): 3 to 9 s each on one shared H100.", "r²SCAN relaxation and single point, in our DFT code, 8 runs (154 to 155 atoms): 178 to 765 s each on 8 vCPUs (AMD EPYC, AMD EPYC 9755, Intel Xeon, Intel Xeon 6975P-C).", "single points in HSE06, DD-PBE0, HISS, with the search for lower states, in our DFT code, 6 runs (154 to 155 atoms): 36 to 147 s each on one H100.", "HSE06 relaxation and single point, in our DFT code, 6 runs (154 to 155 atoms): 20 to 60 s each on one H100.", "the molecule O₂ in each method, in our DFT code (2 atoms): 59 s on one H200.", "r²SCAN force constants by finite differences, in our DFT code (155 atoms): 359 s on 8 vCPUs (Intel Xeon).", "r²SCAN saddle search and single point, in our DFT code (154 atoms): 421 s on 8 vCPUs (Intel Xeon).", "single points in r²SCAN, HSE06, DD-PBE0, HISS, with the search for lower states, in our DFT code (155 atoms): 105 s on one H100.", "single points in HSE06, with the search for lower states, in our DFT code (155 atoms): 34 s on one H100."]}